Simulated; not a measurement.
{"formula": "NaPTeO5", "space_group": "P-1", "property": "surface energy and band edges", "of": {"face": "(1 0 -1)", "termination": "Na, with O at 1.23 Å beneath it as cut"}, "method": {"name": "r²SCAN on a slab, with HSE06 for the band edges that are marked so", "program": "dft", "known_error": "In our tests on ten faces, ionisation energies were on average 0.4 eV off in HSE06 and 0.8 in r²SCAN, and up to 1.1 and 1.7 too low (MgO), and seven faces' affinities 0.3 and 0.4 eV off on average, and up to 0.9 and 1.2; the surface energy is untested."}, "notes": ["The cut isn't flat, but goes round some atoms.", "The cut breaks 22.9 Na–O (2.40 to 2.97 Å) bonds per nm², for the two new faces together.", "The slab is bare and stoichiometric. A learned potential (PET-OMat) chose its cut and starting positions, from which r²SCAN relaxed it, with its middle held. A reconstruction may have been missed.", "The values leave out spin–orbit coupling.", "The remaining notes are on the crystal's structure and ground state.", "The gap in r²SCAN is typically 20 to 30% too narrow, by our tests."], "values": {"surface_energy_J_per_m2": 0.4, "ionisation_energy_eV": 4.98, "electron_affinity_eV": 0.7, "ionisation_energy_hse06_eV": 5.54, "electron_affinity_hse06_eV": 0.45, "tensile_surface_stress_averaged_over_directions_N_per_m": 0.0, "outer_atoms_move_out_from_slab_middle_A": {"Na": -0.41}}, "structure": {"cell": {"a": 5.637, "b": 6.529, "c": 6.834, "alpha": 103.14, "beta": 106.66, "gamma": 109.38}, "sites": [["Na", "2i", 0.1738, 0.3567, 0.1219], ["P", "2i", 0.1777, 0.3633, 0.6748], ["Te", "2i", 0.3804, 0.9443, 0.7448], ["O", "2i", 0.0396, 0.6419, 0.2397], ["O", "2i", 0.0508, 0.2121, 0.4253], ["O", "2i", 0.2612, 0.9326, 0.9795], ["O", "2i", 0.3739, 0.6099, 0.7012], ["O", "2i", 0.3769, 0.2755, 0.8015]], "relaxed_in": "r²SCAN", "starting_structure": "a calculated one from the Open Quantum Materials Database", "slab": {"atoms": 80, "thickness_A": 24.3, "surface_cell": {"a": 6.53, "b": 7.37, "gamma": 65.1}}}, "ground_state": {"method": "r²SCAN", "program": "dft", "energy_above_hull_meV_per_atom": 0, "magnetic_order": "none"}, "notes_on_the_results": {"notes": ["Another cut of this face gives 0.39 J/m²."]}, "run_times": {"this_property": ["The learned potential PET-OMat, first guess at the structure, which DFT may not use (16 atoms): 12 s on 4 vCPUs (AMD EPYC).", "The learned potential PET-OMat, screening and relaxations of candidate slabs, 3 runs (at most 128 atoms): from 2.0 min (1 face) to 14 min (16 faces) on 16 vCPUs (AMD EPYC), summing to 18 min.", "r²SCAN relaxation in a fixed cell, 8 runs (9 k-points, cell with vacuum): from 19 s (32 atoms, 9 steps) to 44 s (80 atoms, 6 steps) on 16 vCPUs (AMD EPYC), summing to 4.2 min.", "r²SCAN single point, 8 runs (cell with vacuum): from 13 s (32 atoms, 16 k-points) to 33 s (80 atoms, 12 k-points) on 16 vCPUs (AMD EPYC), summing to 3.4 min.", "r²SCAN single point, 7 runs: from 12 s (16 atoms, 60 k-points) to 29 s (48 atoms, 4 k-points, cell with vacuum) on 4 vCPUs (AMD EPYC), summing to 2.3 min.", "r²SCAN single point with band energies, 4 runs (cell with vacuum): from 42 s (48 atoms, 16 k-points, bands at 29 k-points) to 67 s (80 atoms, 12 k-points, bands at 20 k-points) on 16 vCPUs (AMD EPYC), summing to 4.0 min.", "r²SCAN single point with band energies, 2 runs (16 atoms, 36 k-points, bands at 1 k-point): 10 to 11 s each on 4 vCPUs (AMD EPYC).", "HSE06 single point with band energies (16 atoms, 36 k-points, bands at 5 k-points): 17 s on 16 vCPUs (AMD EPYC).", "HSE06 single point, 4 runs (cell with vacuum): from 31 s (32 atoms, 6 k-points) to 43 s (48 atoms, 4 k-points) on 16 vCPUs (AMD EPYC), summing to 2.6 min.", "Together these used 8.8 vCPU-hours.", "These runs were for 4 cuts of its faces together."]}}